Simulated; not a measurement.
{"formula": "NdCuSe2", "space_group": "P2_1/c", "property": "band gap", "method": {"name": "HSE06, without phonons or spin–orbit coupling", "program": "our DFT code", "known_error": "In our tests on 80 compounds of Cu or Ag, HSE06 missed the measured gap by 0.35 eV on average, and was usually too narrow."}, "notes": ["Real 4f levels can lie within the gap, and absorb light below it.", "The remaining notes are on the crystal's structure and ground state.", "Nd is calculated as trivalent, with its 4f electrons held in the core, so their moment and levels are left out. Its PAW file is pslibrary's, regenerated with an added f projector that was set by agreement with VASP."], "structure": {"cell": {"a": 6.748, "b": 7.478, "c": 7.182, "beta": 96.76}, "sites": [["Nd", "4e", 0.1926, 0.047, 0.2998], ["Cu", "4e", 0.4298, 0.6569, 0.4516], ["Se", "4e", 0.0834, 0.724, 0.4978], ["Se", "4e", 0.4058, 0.1134, 0.7219]], "relaxed_in": "r²SCAN", "starting_structure": "a measured one from the Crystallography Open Database"}, "values": {"band_gap_eV": 1.61, "gap_type": "direct", "valence_top_at": "Γ", "conduction_bottom_at": "Γ", "least_direct_gap_eV": 1.61}, "ground_state": {"method": "r²SCAN", "program": "our DFT code", "energy_above_hull_meV_per_atom": 0, "band_gap_eV": 1.06, "magnetic_order_without_4f_moments": "none"}, "run_times": {"this_property": ["Our DFT code, HSE06 single point with band energies (16 atoms, 48 k-points, bands at 1 k-point): 2.4 min on 32 vCPUs (AMD EPYC)."]}}